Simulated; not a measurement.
{"formula": "YZn2In2", "space_group": "I4/mmm", "property": "plasma frequency and Fermi velocity", "method": {"name": "r²SCAN", "program": "Our DFT code and BoltzTraP2 26.3.1", "known_error": "In our tests on 28 metals, its plasma frequencies missed the measured ones by 13% in the median and were mostly too high, most of all in the magnets Fe and FeSn, at 1.7 and 2.6 times the measured."}, "notes": ["BoltzTraP2 interpolated the bands from 3053 irreducible k-points. The sums over the Fermi surface are at 300 K, without spin–orbit coupling. The plasma frequency is Drude's, unscreened. All electrons are taken to have one mean free path λ, which isn't calculated. Correlations that make electrons heavier are left out."], "structure": {"cell": {"a": 4.298, "c": 11.436}, "sites": [["Y", "2a", 0, 0, 0], ["Zn", "4e", 0, 0, 0.3983], ["In", "4d", 0, 0.5, 0.25]], "relaxed_in": "r²SCAN", "starting_structure": "a calculated one from the Open Quantum Materials Database"}, "values": {"plasma_frequency_eV": 4.61, "rms_fermi_velocity_1e5_m_per_s": 9.05, "resistivity_times_mean_free_path_1e-16_ohm_m2": 22.4, "lowest_plasma_frequency_eV": 3.5, "highest_plasma_frequency_eV": 5.07, "resistivity_times_mean_free_path_along_best_axis_1e-16_ohm_m2": 19.4, "resistivity_times_mean_free_path_along_worst_axis_1e-16_ohm_m2": 32.4}, "ground_state": {"method": "r²SCAN", "program": "our DFT code", "energy_above_hull_meV_per_atom": 53, "magnetic_order": "none"}, "repeats": [{"of": "a sum over the Fermi surface", "report": ["Fermi surface at 300 K, on the structure that our DFT code relaxed, by BoltzTraP2 on VASP's bands in r²SCAN without spin–orbit coupling.", "The plasma frequency is 5.06 eV in the ab plane and 2.93 along c, with a root mean square of 4.47. The root-mean-square velocity is 8.85 × 10⁵ m/s. On its own k-mesh and at 300 K, this sum has 0.21 states per eV and atom at the Fermi level.", "With one mean free path for all electrons, the resistivity times that path is 19.7 × 10⁻¹⁶ Ω m² in the ab plane and 41.7 along c, with a harmonic mean of 23.9.", "Each run chooses its own uniform k-mesh, which here has 1,944 points, so part of any difference from another run may be the mesh's."], "run_times": {"this_calculation": ["BoltzTraP2, band interpolation and Boltzmann transport, 2 runs (5 atoms, 3 bands): 10 s (180 irreducible k-points) and 12 s (87 irreducible k-points) on 4 vCPUs (AMD EPYC)."]}}], "notes_on_the_results": {"notes": ["The plasma frequency is 5.07 eV in the ab plane and 3.50 along c, with a root mean square of 4.61. On their own k-mesh, these sums have 0.21 states per eV and atom at the Fermi level.", "The resistivity times λ is 19.4 × 10⁻¹⁶ Ω m² in the ab plane and 32.4 along c, with a harmonic mean of 22.4."]}, "run_times": {"this_property": ["Our DFT code, r²SCAN single point with band energies, 6 runs (5 atoms, 400 k-points): from 11 s (bands at 180 k-points) to 24 s (bands at 320 k-points) on 4 vCPUs (AMD EPYC), summing to 1.7 min.", "Our DFT code, r²SCAN single point with band energies, 3 runs (5 atoms, 400 k-points): from 6 s (bands at 444 k-points) to 19 s (bands at 3,053 k-points) on 16 vCPUs (AMD EPYC), summing to 35 s.", "BoltzTraP2, band interpolation and Boltzmann transport, 5 runs (5 atoms, 3 bands): from 10 s (444 irreducible k-points) to 68 s (3,053 irreducible k-points) on 4 vCPUs (AMD EPYC), summing to 1.9 min.", "Together these used 24 vCPU-minutes."]}}